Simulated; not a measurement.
{"formula": "SiAs2", "space_group": "Pa-3", "property": "relaxed structure and ground state", "method": {"name": "vdW-DF-cx", "program": "VASP 6.6.1", "in_general": "The crystal is relaxed with density functional theory in VASP, a plane-wave PAW code, using vdW-DF-cx, a nonlocal van der Waals functional, with spin. DFT starts from a learned potential's guess (PET-MAD or PET-OMat) where that lies near the starting structure, and from the starting structure too where the guess goes far. A few collinear magnetic orders are tried wherever a moment survives, and the relaxation keeps the starting symmetry unless such an order lowers it. All this is at 0 K, for perfectly ordered crystals, without zero-point energy, spin–orbit coupling or a Hubbard U. VASP gives the energies, forces and stresses, and our own optimiser moves the atoms and the cell, with the stress corrected for the finite cutoff."}, "structure": {"cell": {"a": 6.044}, "sites": [["Si", "4a", 0, 0, 0], ["As", "8c", 0.3843, 0.3843, 0.3843]], "relaxed_in": "vdW-DF-cx", "starting_structure": "a calculated one from the Materials Project", "before_relaxation": {"space_group": "Pa-3", "cell": {"a": 6.104}, "sites": [["Si", "4a", 0, 0, 0], ["As", "8c", 0.3843, 0.3843, 0.3843]]}}, "values": {"volume_Å3_per_atom": 18.4, "density_g_per_cm3": 5.35, "formation_energy_eV_per_atom": -0.003, "band_gap_eV": 0.0, "magnetic_order": "none"}, "notes_on_the_results": {"notes": ["Relaxed SiAs₂: space group Pa-3, 12 atoms in the primitive cell, 18.40 Å³ per atom, 5.35 g/cm³", "Neighbours: Si has 6 As at 2.52 Å [SiAs₆ octahedron, angles 86 to 94°]. As has 1 As at 2.42 Å and 3 Si at 2.52 Å.", "Formation energy: −0.003 eV per atom, from Si (space group Fd-3m) and grey As (space group R-3m).", "Magnetism: no moments survive from a start with parallel spins.", "Band gap (vdW-DF-cx): none, so it is a metal. Its electrons could fill whole bands, but these overlap the next by at least 0.91 eV. The density of states at the Fermi level, averaged over about 0.1 eV, is 0.19 per eV per atom."]}, "run_times": {"this_calculation": ["VASP, vdW-DF-cx single point, 2 runs (12 atoms): 30 s (3×3×3 k-mesh, spin-polarised, light settings) and 42 s (250 k-points) on 16 vCPUs (AMD EPYC).", "The learned potential PET-OMat, finite-difference Hessian to precondition DFT's relaxation (12 atoms): 11 s on 4 vCPUs (Intel Xeon).", "VASP, vdW-DF-cx relaxation (12 atoms, 5×5×5 k-mesh, 4 steps): 97 s on 16 vCPUs (AMD EPYC).", "VASP, vdW-DF-cx single point with band energies (12 atoms, 250 k-points, bands at 35 k-points): 66 s on 16 vCPUs (AMD EPYC).", "Together these used 63 vCPU-minutes."]}}